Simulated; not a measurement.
{"formula": "BiSe2", "space_group": "C2/m", "property": "infrared spectrum", "method": {"name": "r²SCAN+rVV10, from the harmonic vibrations at Γ and the Born charges, with the response to a field in r²SCAN", "program": "dft", "known_error": "In our tests of r²SCAN on 200 measured infrared and Raman lines of 41 crystals, half of the frequencies were within 1.6% and nine in ten within 7%, soft ones worst, but no intensity was compared with a measurement."}, "notes": ["By symmetry, the optical modes are 6Ag + 3Bg, seen in Raman spectra alone; and 2Au + 4Bu, seen in infrared spectra alone.", "Only a few kinds of bond are examined in naming a mode's motion, so it may also stretch others.", "The lines are at their harmonic, transverse frequencies. Stability away from Γ wasn't calculated. Intensities are areas, averaged over directions and for a mole of the formula as it's written. A relative one has the largest as 100, and is null where symmetry forbids the line. Brackets give the direction of the field that is absorbed. Only the main shares of the kinetic energy are given.", "The remaining notes are on the crystal's structure and ground state.", "A crystal with this formula and space group has been made, but this one began from another, predicted structure, and needn't have the same arrangement of atoms.", "The ground state's two gaps alone don't show whether spin–orbit coupling has inverted the bands.", "Without spin–orbit coupling, the gap in r²SCAN+rVV10 of a compound of Pb, Bi or Po can be far wider than the real one, as it is in PbTe and Bi₂Te₃.", "With spin–orbit coupling a gap in r²SCAN+rVV10 is usually too narrow, unless the bands are inverted, so it needn't be nearer the real one than the gap without."], "caution": "Some of these results are doubtful; see the notes after them.", "values": {"infrared_active_lines": 6, "strongest_line_cm-1": 61, "its_intensity_km_per_mol": 553, "total_intensity_km_per_mol": 1121, "highest_polar_longitudinal_frequency_cm-1": 165, "lines": [{"frequency_cm-1": 34, "symmetry": "Bg", "relative_intensity": null, "raman_active": true, "kinetic_energy": "Bi 73%, Se 27%"}, {"frequency_cm-1": 38, "symmetry": "Ag", "relative_intensity": null, "raman_active": true, "kinetic_energy": "Bi 93%"}, {"frequency_cm-1": 61, "symmetry": "Bu (⊥ b)", "relative_intensity": 100, "raman_active": false, "kinetic_energy": "Se 58%, Bi 42%", "motion": "stretches Bi–Se"}, {"frequency_cm-1": 89, "symmetry": "Bu (⊥ b)", "relative_intensity": 6, "raman_active": false, "kinetic_energy": "Se 81%, Bi 19%", "motion": "shifts Se₂ groups"}, {"frequency_cm-1": 94, "symmetry": "Ag", "relative_intensity": null, "raman_active": true, "kinetic_energy": "Bi 87%"}, {"frequency_cm-1": 95, "symmetry": "Au (∥ b)", "relative_intensity": 31, "raman_active": false, "kinetic_energy": "Se 68%, Bi 32%", "motion": "shifts Se₂ groups"}, {"frequency_cm-1": 112, "symmetry": "Bg", "relative_intensity": null, "raman_active": true, "kinetic_energy": "Se 77%, Bi 23%", "motion": "turns Se₂ groups"}, {"frequency_cm-1": 120, "symmetry": "Bg", "relative_intensity": null, "raman_active": true, "kinetic_energy": "Se 96%"}, {"frequency_cm-1": 124, "symmetry": "Au (∥ b)", "relative_intensity": 26, "raman_active": false, "kinetic_energy": "Se 89%"}, {"frequency_cm-1": 124, "symmetry": "Ag", "relative_intensity": null, "raman_active": true, "kinetic_energy": "Se 93%"}, {"frequency_cm-1": 129, "symmetry": "Bu (⊥ b)", "relative_intensity": 26, "raman_active": false, "kinetic_energy": "Se 83%, Bi 17%", "motion": "stretches Bi–Se"}, {"frequency_cm-1": 133, "symmetry": "Ag", "relative_intensity": null, "raman_active": true, "kinetic_energy": "Se 96%", "motion": "stretches Bi–Se"}, {"frequency_cm-1": 143, "symmetry": "Bu (⊥ b)", "relative_intensity": 14, "raman_active": false, "kinetic_energy": "Se 93%", "motion": "stretches Bi–Se"}, {"frequency_cm-1": 151, "symmetry": "Ag", "relative_intensity": null, "raman_active": true, "kinetic_energy": "Se 91%", "motion": "stretches Bi–Se"}, {"frequency_cm-1": 284, "symmetry": "Ag", "relative_intensity": null, "raman_active": true, "kinetic_energy": "Se 100%", "motion": "stretches Se–Se"}]}, "structure": {"cell": {"a": 9.819, "b": 4.335, "c": 8.095, "beta": 94.78}, "sites": [["Bi", "4i", 0.1917, 0, 0.2197], ["Se", "4i", 0.1305, 0, 0.8544], ["Se", "4i", 0.3869, 0, 0.5338]], "relaxed_in": "r²SCAN+rVV10", "starting_structure": "a calculated one from the Alexandria database"}, "ground_state": {"method": "r²SCAN+rVV10", "program": "dft", "energy_above_hull_meV_per_atom": 76, "magnetic_order": "none"}, "notes_on_the_results": {"notes": ["The Born charges, as means over directions and each element's atoms, are 5.62 for Bi and −2.81 for Se. A line's dipole needn't follow from the mean Born charges, since their principal values run from 4.48 to 7.11 for Bi and from −4.09 to −1.16 for Se.", "Spin–orbit coupling may invert the bands, and these values, which leave it out, could then be far off.", "The remaining notes are on the crystal's structure and ground state.", "Another structure of this formula, one from the Materials Project in space group C2/m too but with its atoms arranged differently, lies 61 meV per atom below the crystal."]}, "run_times": {"this_property": ["r²SCAN+rVV10 finite-difference Γ-point phonons with their ground state (6 atoms, 240 k-points): 2.5 min on 16 vCPUs (Intel Xeon).", "r²SCAN DFPT permittivity and Born charges with their ground state (6 atoms, 240 k-points, further k-points of its own for the field's response): 63 s on 16 vCPUs (AMD EPYC).", "Together these used 56 vCPU-minutes."]}}